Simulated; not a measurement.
{"step": "Zn–O + H₂O → Zn–OH + H–O", "site": "one of the stack's own Zn–O bonds", "place": "0.3 Å into the amorphous HfO₂ from interface 1, amorphous InGa₃Zn₂O₈ under amorphous HfO₂", "stack": "amorphous HfO₂ on amorphous InGa₃Zn₂O₈", "series": ["the reactions of one bond (at Zn57–O237, one of the stack's own Zn–O bonds) in a stack of amorphous HfO₂ on amorphous InGa₃Zn₂O₈, by the reagent", "the step X–Y + H₂O → X–OH + H–Y (X and Y are the bond's own atoms), at the bonds of one interface in a stack of amorphous HfO₂ on amorphous InGa₃Zn₂O₈, at interface 1, amorphous InGa₃Zn₂O₈ under amorphous HfO₂"], "model": "The clean cell has 260 atoms and is 11.0 × 11.0 Å in the plane. It repeats 14 Å of amorphous InGa₃Zn₂O₈ and 12 Å of amorphous HfO₂, with no vacuum. The periodic stack has 14 Å of amorphous InGa₃Zn₂O₈ and 12 Å of amorphous HfO₂, with two abrupt interfaces and no hydrogen. Both glasses were melted and quenched together, with walls to keep their cations from mixing, on the learned potential NEP89, and then annealed on the learned potential PET-MAD, while a restraint kept the layers from polarising along the normal. This one was chosen from 8 that r²SCAN relaxed, by their energies, gaps, built-in fields and odd coordinations. It was quenched as InGaZnO₄, and Ga then replaced half of the In, evenly in depth and on the sites with fewer neighbours. r²SCAN aged it by keeping whichever of 601 local disturbances lowered it, and relaxed its atoms and its period at a fixed area. The glass rearranged on that replacement, with atoms moving by up to 2.3 Å, so a site may have other neighbours than in the InGaZnO₄ stack. It is one model of many possible local structures.", "method": "Plane-wave PAW DFT in our DFT code, with waves that fade out about a cutoff of 510 eV and end at 561, the one k-point (¼, ¼, ¼) and 0.01 eV of Gaussian smearing. A model of springs sketched routes for this step, with its possible partners and the sides from which they meet. PET-MAD and another learned potential followed those, and proposed 2 routes. The meta-GGA r²SCAN took a single point at each one's top, and relaxed the ends of each, with all atoms free in a fixed lattice. It ran a climbing-image nudged elastic band of five inner images on 1 of them. The screened hybrid HSE06 then relaxed that route's ends and band again. The values in the double range-separated hybrid HISS are single points on HSE06's structures. The values in r²SCAN+rVV10 and the GGA RPBE are single points on r²SCAN's structures. The periodic images of each stage's fitted dipole are removed by this study's own model of layered dielectrics. Every functional's start, top and end were solved with a search for lower electronic states. This is one step at one site of one model, and another mechanism can be lower. The energies have no vibrations, tunnelling or temperature.", "known_errors": "Against 10 measured activation energies of H₂'s reaction with dangling bonds and of the H's loss, with zero-point terms, HSE06 was 0.35 eV off on average (16% of their size). That missed our marks, but beat predicting no change between like cases. The others' mean misses were: HISS 0.36 eV (17%), r²SCAN 0.39 eV (18%). At the Si and Ge of a channel, its barriers counted from H₂ in the gas were on average 0.33 eV too low (21%), and its energies to free an H atom 0.48 eV too high (18%). Some of the measured barriers count from H₂ dissolved in the oxide, which could move that first error by 0.1 eV (6%) either way. Those are all in Si, SiGe, SiC or SiO₂, and no other material's, passivant's or step's energy was checked. In 162 cases drawn at random, a wider search from another seed found a top over 0.1 eV lower in r²SCAN for 11, by up to 1.05 eV (65% of its barrier). In 124 cases, VASP's r²SCAN barrier on the same structures differed by 0.01 eV on average (0.9%).", "notes": ["In HSE06 the program warned that an end may lie above its minimum, which would make the barrier from it too low.", "In HSE06 the path dips at least 0.13 eV under its end on that side of the top, so the barrier from that dip is higher.", "The two paths differ in whether O67–Hf145 changes, so some of the functionals' spread may come from that."], "conventions": "The reaction energy is the end's less the start's. Each is this route's own local minimum, with the reactants or the products side by side, and their lowest form can lie well under it. Atoms keep their numbers in the clean stack, but for added ones and the site's own H, which follow those, and z runs across the layers. Each near atom is given in one periodic image, so a bond may cross the cell's edge. An IAO charge is an atom's charge in our DFT code's intrinsic atomic orbitals.", "bonds_in_HSE06": {"broken": ["Zn57–O237", "O261–H263"], "formed": ["O113–Hf147", "Hf144–O261", "Hf178–O261", "O237–H263"]}, "barrier_eV": {"HSE06": 1.12, "HISS": 1.2, "r²SCAN": 1.09, "r²SCAN+rVV10": 1.08, "RPBE": 1.04}, "reverse_barrier_eV": {"HSE06": 0.67, "HISS": 0.64, "r²SCAN": 0.74, "r²SCAN+rVV10": 0.76, "RPBE": 0.86}, "reaction_energy_eV": {"HSE06": 0.46, "HISS": 0.56, "r²SCAN": 0.35, "r²SCAN+rVV10": 0.32, "RPBE": 0.18}, "eV over the neutral site alone and H₂O in the gas": {"start": {"HSE06": 0.05, "HISS": -0.09, "r²SCAN": -0.23, "r²SCAN+rVV10": -0.51, "RPBE": 0.87}, "top": {"HSE06": 1.18, "HISS": 1.11, "r²SCAN": 0.86, "r²SCAN+rVV10": 0.58, "RPBE": 1.91}, "end": {"HSE06": 0.51, "HISS": 0.47, "r²SCAN": 0.12, "r²SCAN+rVV10": -0.18, "RPBE": 1.05}}, "agreement_of_the_functionals": {"spread_of_the_barrier": "0.16 eV, or 14% of HSE06's barrier", "all_give_the_reaction_energy_one_sign": true}, "paths": {"HSE06": {"distance_along_it_angstrom": [0.0, 1.44, 2.9, 4.47, 5.05, 6.94, 8.59], "uncorrected_energy_eV": [0.0, 0.77, 1.12, 0.61, 0.61, 0.34, 0.47], "lengths_angstrom": {"Zn57–O237": [2.03, 2.04, 2.67, 2.98, 2.89, 2.87, 2.65], "Zn57–O261": [2.08, 2.23, 1.98, 1.92, 1.94, 1.95, 1.96], "O113–Hf147": [3.24, 3.12, 3.05, 2.64, 2.45, 2.36, 2.41], "Hf144–O261": [3.01, 3.03, 2.77, 2.3, 2.33, 2.6, 2.6], "Hf178–O261": [3.18, 3.04, 3.28, 2.98, 2.69, 2.29, 2.3], "O237–H263": [2.96, 2.14, 1.5, 0.96, 0.96, 0.96, 0.96], "O261–H263": [1.0, 0.97, 1.03, 2.22, 2.33, 3.24, 2.58]}}, "r²SCAN": {"distance_along_it_angstrom": [0.0, 1.21, 2.65, 3.48, 4.38, 5.29, 6.12], "uncorrected_energy_eV": [0.0, 0.59, 1.09, 0.87, 0.54, 0.46, 0.37], "lengths_angstrom": {"Zn57–O237": [2.03, 2.05, 2.65, 2.94, 2.98, 2.92, 2.74], "Zn57–O261": [2.09, 2.2, 1.99, 1.91, 1.92, 1.94, 1.96], "O67–Hf145": [2.92, 2.78, 2.82, 2.81, 2.83, 2.69, 2.6], "O113–Hf147": [3.2, 3.0, 2.99, 2.94, 2.59, 2.39, 2.38], "Hf144–O261": [2.97, 2.88, 2.76, 2.51, 2.31, 2.37, 2.56], "Hf178–O261": [3.16, 3.04, 3.25, 3.22, 2.93, 2.49, 2.32], "O237–H263": [2.94, 2.21, 1.52, 1.04, 0.96, 0.96, 0.97], "O261–H263": [1.01, 0.97, 1.03, 1.47, 2.19, 2.46, 2.55]}}}, "hydrogen's_vibrations_in_r²SCAN": {"moving_atoms_with_all_others_held": ["H263"], "harmonic_modes_per_cm": {"start": [1003, 1348, 2797], "top": [1219, 1446, 2407], "end": [617, 828, 3593]}, "note": "The top's unstable mode needs atoms that are held here, so it isn't among these, and the top's zero-point term keeps a mode too many.", "zero_point_energy_to_add_eV": {"barrier": {"H": -0.005, "D": -0.003}, "reverse_barrier": {"H": 0.002, "D": 0.002}, "reaction_energy": {"H": -0.007, "D": -0.005}}}, "rates": {"about": "Estimates as (kT/h) exp(−barrier/kT), with any zero-point term above, and with no entropy or tunnelling. They are for atoms that already lie as at that end, so the supply of a reactant isn't in them. A barrier under 0.15 eV has none, nor has a path with no top between its ends, or an end that is held or that lies over a dip. The isotope ratio is from the harmonic partition functions of the modes above. An error of 0.1 eV is a factor of 18 at 125 °C, and of 6 at 400 °C.", "forward at 125 °C": {"log10_per_second": {"HSE06": -1.2, "HISS": -2.2, "r²SCAN": -0.8, "r²SCAN+rVV10": -0.7, "RPBE": -0.2}, "spread_in_decades": 2.0, "rate_over_that_with_D_for_every_moving_H": 1.1}, "forward at 400 °C": {"log10_per_second": {"HSE06": 4.8, "HISS": 4.2, "r²SCAN": 5.0, "r²SCAN+rVV10": 5.1, "RPBE": 5.4}, "spread_in_decades": 1.2, "rate_over_that_with_D_for_every_moving_H": 1.1}, "reverse at 125 °C": {"log10_per_second": {"r²SCAN": 3.5, "r²SCAN+rVV10": 3.3, "RPBE": 2.0}, "spread_in_decades": 1.5, "rate_over_that_with_D_for_every_moving_H": 1.1}, "reverse at 400 °C": {"log10_per_second": {"r²SCAN": 7.6, "r²SCAN+rVV10": 7.4, "RPBE": 6.7}, "spread_in_decades": 0.9, "rate_over_that_with_D_for_every_moving_H": 1.2}}, "electrons_in_HSE06": {"gap of amorphous InGa₃Zn₂O₈, eV": 2.86, "start": {"iao_charges": {"O261": -0.82, "H262": 0.38, "H263": 0.37, "Zn57": 1.53, "O237": -0.95}}, "top": {"iao_charges": {"O261": -0.8, "H262": 0.38, "H263": 0.34, "Zn57": 1.52, "O237": -0.88}}, "end": {"iao_charges": {"O261": -0.91, "H262": 0.36, "H263": 0.36, "Zn57": 1.51, "O237": -0.77}}}, "ends_in_HSE06": {"start": [{"atom": "O261", "bonds_angstrom": {"H262": 0.972, "H263": 1.001, "Zn57": 2.082}, "bond_angles_degrees": [95.9, 107.1, 122.0]}, {"atom": "H262", "bonds_angstrom": {"O261": 0.972}}, {"atom": "H263", "bonds_angstrom": {"O261": 1.001}}, {"atom": "Zn57", "bonds_angstrom": {"O73": 1.931, "O85": 1.968, "O237": 2.032, "O261": 2.082}, "bond_angles_degrees": [85.3, 87.4, 96.4, 107.2, 120.5, 145.2]}, {"atom": "O237", "bonds_angstrom": {"Ga15": 1.888, "Zn57": 2.032, "Hf144": 2.053}, "bond_angles_degrees": [99.6, 100.2, 159.8]}], "end": [{"atom": "O261", "bonds_angstrom": {"H262": 0.975, "Zn57": 1.956, "Hf178": 2.298, "Hf144": 2.599}, "bond_angles_degrees": [80.1, 96.3, 97.7, 104.8, 108.8, 154.4]}, {"atom": "H262", "bonds_angstrom": {"O261": 0.975}}, {"atom": "H263", "bonds_angstrom": {"O237": 0.963}}, {"atom": "Zn57", "bonds_angstrom": {"O73": 1.893, "O85": 1.932, "O261": 1.956}, "bond_angles_degrees": [99.3, 115.3, 142.2]}, {"atom": "O237", "bonds_angstrom": {"H263": 0.963, "Ga15": 1.965, "Hf144": 2.188}, "bond_angles_degrees": [99.6, 112.1, 113.2]}]}, "near_atoms_in_HSE06_angstrom": {"start": {"H263": [-1.4, -0.21, -0.48], "O261": [-1.15, -0.72, 0.34], "O237": [1.17, 0.9, 0.47], "H262": [-1.92, -1.27, 0.58], "Zn57": [-0.6, 0.94, 1.46], "Hf144": [1.78, -1.0, 0.92], "O227": [-1.28, 0.42, -1.86], "O212": [1.47, -1.24, -1.24], "Ga12": [0.12, -0.65, -2.33], "O85": [-1.88, 1.93, 0.34], "O193": [0.61, -0.66, 2.68], "O113": [0.6, -2.63, 1.05], "Ga21": [-1.54, 2.43, -1.35], "Ga15": [2.68, 1.51, -0.49], "O117": [-2.25, -1.67, 2.69], "O82": [1.62, 3.09, -1.15], "O195": [3.67, -0.17, -0.19], "Hf178": [-0.36, -2.5, 2.86], "Ga20": [1.25, 2.2, -2.97], "O73": [-1.46, 1.32, 3.15], "Zn60": [0.99, 3.86, 0.5], "O257": [-3.22, -2.48, 0.09], "Zn51": [-2.18, -3.03, -1.38], "In26": [-3.13, 0.17, -2.84], "O182": [3.69, 2.09, 1.07], "O191": [-4.2, 0.13, -1.06], "O114": [-0.96, -4.36, -0.51], "Ga11": [-4.65, -1.47, -0.43], "Hf174": [-3.94, -2.64, 2.2], "Hf147": [3.31, -4.42, 1.12]}, "top, those over 0.1 Å from the start": {"H263": [0.0, 0.0, 0.0], "O261": [-0.76, -0.67, 0.17], "O237": [1.22, 0.81, 0.32], "H262": [-1.39, -0.33, -0.51], "Zn57": [-1.04, 0.55, 1.7], "Hf144": [1.88, -1.05, 0.91], "O227": [-1.29, 0.36, -1.95], "O212": [1.53, -1.31, -1.3], "O85": [-1.91, 1.77, 0.37], "O113": [0.7, -2.69, 1.05], "O117": [-2.09, -1.48, 2.6], "O73": [-1.6, 1.25, 3.33], "Hf174": [-3.71, -2.52, 2.08], "Hf147": [3.18, -4.46, 1.12]}, "end, those over 0.1 Å from the start": {"H263": [0.41, 0.88, -0.26], "O261": [-0.71, -1.23, 0.72], "O237": [1.18, 0.92, 0.33], "H262": [-1.55, -1.52, 0.33], "Zn57": [-1.13, 0.49, 1.56], "Hf144": [1.87, -1.08, 0.89], "O227": [-1.22, 0.41, -1.78], "O85": [-1.91, 1.81, 0.38], "O193": [0.72, -0.63, 2.62], "O113": [1.11, -2.94, 1.21], "Ga15": [2.8, 1.59, -0.56], "O117": [-2.33, -1.48, 2.7], "Hf178": [-0.38, -2.38, 2.68], "O73": [-1.55, 1.29, 3.22], "O257": [-3.15, -2.36, 0.04], "Zn51": [-2.29, -3.06, -1.48], "O191": [-4.27, 0.22, -1.11], "Hf174": [-3.93, -2.54, 2.16], "Hf147": [3.11, -4.27, 1.14]}}, "run_times": ["r²SCAN relaxation in our DFT code (260 atoms): 227 s on 16 vCPUs (AMD EPYC).", "r²SCAN single point with a search for lower states in our DFT code, 4 runs (260 to 263 atoms): 170 to 429 s each on 32 vCPUs (AMD EPYC, Intel Xeon).", "sketches of the reaction's routes from a model of springs: 4 s on 2 vCPUs (AMD EPYC).", "searches for saddles and their ends with a learned potential, and not DFT (263 atoms): 27 s on one shared H100.", "r²SCAN single point in our DFT code, 2 runs (263 atoms): 66 to 84 s each on 16 vCPUs (AMD EPYC, Intel Xeon).", "r²SCAN relaxation of a reaction's end in our DFT code, 4 runs (263 atoms): 188 to 306 s each on 16 vCPUs (AMD EPYC).", "search of the reaction's routes with the learned potential PET-MAD (263 atoms): 861 s on 16 vCPUs (AMD EPYC).", "r²SCAN elastic band in our DFT code (263 atoms): 922 s on 32 vCPUs (Intel Xeon).", "HSE06 relaxation in our DFT code (260 atoms): 405 s on 32 vCPUs (AMD EPYC).", "HSE06 single point with a search for lower states in our DFT code (260 atoms): 1,134 s on 32 vCPUs (AMD EPYC).", "HSE06 relaxation of a reaction's end in our DFT code, 2 runs (263 atoms): 22 to 33 s each on one H200.", "HSE06 elastic band in our DFT code (263 atoms): 174 s on one H200.", "HSE06 single point with a search for lower states in our DFT code, 3 runs (263 atoms): 59 to 63 s each on one H200.", "HISS single point with a search for lower states in our DFT code, 3 runs (263 atoms): 77 to 86 s each on one H200.", "HISS single point with a search for lower states in our DFT code (260 atoms): 1,857 s on 32 vCPUs (Intel Xeon).", "RPBE single point with a search for lower states in our DFT code, 4 runs (260 to 263 atoms): 96 to 230 s each on 32 vCPUs (AMD EPYC, Intel Xeon).", "r²SCAN+rVV10 single point with a search for lower states in our DFT code, 4 runs (260 to 263 atoms): 119 to 229 s each on 32 vCPUs (AMD EPYC, Intel Xeon).", "r²SCAN displacements of hydrogen in our DFT code, 3 runs (263 atoms): 431 to 664 s each on 16 vCPUs (Intel Xeon)."]}